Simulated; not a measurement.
{"formula": "CaV2O6·4H2O", "space_group": "P-1", "property": "surface energy and band edges", "of": {"face": "(0 1 1)", "termination": "H, with H (out of OH) at 0.40 Å, OH2 (out of O2H2) at 0.79 Å, O (out of O2H2) at 1.36 Å, H at 1.64 Å, O (out of OH) at 1.76 Å, OH at 2.13 Å and Ca at 2.36 Å beneath it as cut"}, "method": {"name": "r²SCAN on a slab, with HSE06 for the band edges that are marked so", "program": "dft", "known_error": "In our tests on ten faces, ionisation energies were on average 0.4 eV off in HSE06 and 0.8 in r²SCAN, and up to 1.1 and 1.7 too low (MgO), and seven faces' affinities 0.3 and 0.4 eV off on average, and up to 0.9 and 1.2; the surface energy is untested."}, "notes": ["The band edges are the crystal's own, and leave out the face's states in the gap.", "The cut isn't flat, but goes round some atoms.", "The cut breaks 3.2 Ca–O (2.49 Å) bonds per nm², besides 9.5 H···O (1.79 to 1.87 Å) hydrogen bonds, for the two new faces together.", "The slab is bare and stoichiometric. A learned potential (PET-OMat) chose its cut and starting positions, from which r²SCAN relaxed it, with its middle held. A reconstruction may have been missed.", "The remaining notes are on the crystal's structure and ground state.", "In our tests on thirteen oxides of pentavalent V, the gap in r²SCAN was from 13% narrower than the measured one to 30% wider, and more often wider."], "structure": {"cell": {"a": 6.855, "b": 8.402, "c": 8.684, "alpha": 66.19, "beta": 78.64, "gamma": 65.87}, "sites": [["Ca", "2i", 0.1518, 0.3388, 0.3493], ["V", "2i", 0.1054, 0.1191, 0.8309], ["V", "2i", 0.3629, 0.9376, 0.1694], ["O", "2i", 0.0162, 0.6646, 0.1822], ["O", "2i", 0.0791, 1.0059, 0.1156], ["O", "2i", 0.1197, 0.6834, 0.779], ["O", "2i", 0.182, 0.1259, 0.636], ["O", "2i", 0.2122, 0.5152, 0.5085], ["O", "2i", 0.3065, 0.0297, 0.316], ["O", "2i", 0.2992, 0.3821, 0.064], ["O", "2i", 0.3772, 0.0133, 0.9164], ["O", "2i", 0.4513, 0.71, 0.264], ["O", "2i", 0.4586, 0.7857, 0.6159], ["H", "2i", 0.0483, 0.7883, 0.8183], ["H", "2i", 0.2479, 0.7048, 0.7152], ["H", "2i", 0.2295, 0.4909, 0.9664], ["H", "2i", 0.2832, 0.5941, 0.4219], ["H", "2i", 0.3185, 0.4325, 0.5949], ["H", "2i", 0.4324, 0.3129, 0.0199], ["H", "2i", 0.4174, 0.8507, 0.4973], ["H", "2i", 0.3967, 0.8939, 0.6514]], "relaxed_in": "r²SCAN", "starting_structure": "a measured one from the Crystallography Open Database", "slab": {"atoms": 126, "thickness_A": 19.9, "surface_cell": {"a": 6.85, "b": 9.33, "gamma": 79.4}}}, "values": {"surface_energy_J_per_m2": 0.31, "ionisation_energy_eV": 6.09, "electron_affinity_eV": 2.74, "ionisation_energy_hse06_eV": 6.81, "electron_affinity_hse06_eV": 2.23, "gap_at_face_eV": 3.11, "filled_surface_states_above_valence_top_eV": 0.23, "tensile_surface_stress_averaged_over_directions_N_per_m": 0.3, "outer_atoms_move_out_from_slab_middle_A": {"H": -0.33}}, "ground_state": {"method": "r²SCAN", "program": "dft", "energy_above_hull_meV_per_atom": 4, "magnetic_order": "none"}, "run_times": {"this_property": ["The learned potential PET-OMat, first guess at the structure, which DFT may not use (42 atoms): 13 s on 4 vCPUs (Intel Xeon).", "The learned potential PET-OMat, screening and relaxations of candidate slabs, 4 runs: from 6.6 min (at most 128 atoms, 1 face) to 28 min (at most 128 atoms, 13 faces) on 16 vCPUs (AMD EPYC), summing to 63 min.", "r²SCAN relaxation in a fixed cell, 7 runs (6 k-points, cell with vacuum): from 30 s (84 atoms, 7 steps) to 1.7 min (126 atoms, 8 steps) on 16 vCPUs, summing to 6.5 min.", "r²SCAN single point, 13 runs: from 6 s (42 atoms, 36 k-points) to 57 s (126 atoms, 9 k-points, cell with vacuum) on 16 vCPUs, summing to 4.4 min.", "r²SCAN single point with band energies, 5 runs: from 6 s (42 atoms, 18 k-points, bands at 1 k-point) to 62 s (126 atoms, 9 k-points, bands at 17 k-points, cell with vacuum) on 16 vCPUs (AMD EPYC), summing to 3.0 min.", "HSE06 single point with band energies (42 atoms, 18 k-points, bands at 3 k-points): 26 s on 16 vCPUs (AMD EPYC).", "HSE06 single point, 3 runs (84 atoms, 4 k-points, cell with vacuum): 49 to 68 s each on 16 vCPUs (AMD EPYC), summing to 3.0 min.", "Together these used 21 vCPU-hours.", "These runs were for 4 cuts of its faces together."]}}